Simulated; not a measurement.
{"formula": "Ba2Ag2AsP", "space_group": "P-6m2", "property": "Seebeck coefficient against doping and temperature", "of": {"carriers": "holes"}, "method": {"name": "Boltzmann equation at a constant relaxation time, on HSE06's bands with spin–orbit coupling, as our own script fitted them to its levels and r²SCAN's", "program": "The DFT code and BoltzTraP2 26.3.1", "known_error": "In our tests on 16 doped crystals with gaps under 1 eV in r²SCAN, it missed 66 measured coefficients by 20 μV/K in the median, and nine in ten by under 70. Our checks add no k-points between the lines that a note describes, so a value can occasionally be off by several times what they show, above all where many bands cross near an edge, as in a supercell."}, "notes": ["Each mass is that of one parabolic band with as many holes and the same conductivity or Seebeck coefficient. Those are of the holes alone, and count the undoped crystal's own among them.", "The values without an axis are for grains of all orientations side by side.", "While one sign of carrier conducts, the coefficient depends on how the relaxation time changes with energy, and not on its length. The second set of values has scattering in proportion to the density of states, which in doped crystals missed measurements by more, nearly always falling short, and sometimes had the wrong sign.", "Doping only moves the Fermi level in the static crystal's bands, which is crude at 10²¹ per cm³. Phonon drag and polarons are left out, and whether the crystal can be so doped or so heated isn't calculated."], "caution": "Some of these results are doubtful; see the notes after them.", "values": {"net_doping_per_cm3": [1e+18, 1e+19, 1e+20, 1e+21], "seebeck_coefficient_microvolt_per_K": {"300 K": [323, 162, 64, null], "600 K": [454, 267, 117, null], "900 K": [358, 328, 159, null]}, "seebeck_coefficient_with_scattering_by_density_of_states_microvolt_per_K": {"300 K": [245, 85, 28, null], "600 K": [357, 174, 56, null], "900 K": [388, 237, 87, null]}, "seebeck_coefficient_by_axis_microvolt_per_K": {"a": {"300 K": [323, 162, 65, null], "600 K": [455, 269, 120, null], "900 K": [364, 330, 162, null]}, "c": {"300 K": [332, 163, 50, null], "600 K": [439, 250, 86, null], "900 K": [280, 290, 110, null]}}, "conductivity_over_relaxation_time_1e18_per_ohm_m_s": {"300 K": [0.13, 1.2, 11, null], "600 K": [0.12, 1.1, 10, null], "900 K": [0.16, 1.0, 9.3, null]}, "conductivity_over_relaxation_time_by_axis_1e18_per_ohm_m_s": {"a": {"300 K": [0.18, 1.7, 15, null], "600 K": [0.16, 1.5, 14, null], "900 K": [0.23, 1.4, 13, null]}, "c": {"300 K": [0.033, 0.32, 2.4, null], "600 K": [0.028, 0.27, 2.1, null], "900 K": [0.037, 0.22, 1.7, null]}}, "undoped_seebeck_coefficient_microvolt_per_K": {"600 K": 260, "900 K": 173}, "undoped_seebeck_coefficient_with_scattering_by_density_of_states_microvolt_per_K": {"600 K": 610, "900 K": 416}, "undoped_seebeck_coefficient_by_axis_microvolt_per_K": {"a": {"600 K": 279, "900 K": 183}, "c": {"600 K": 77, "900 K": 59}}, "undoped_conductivity_over_relaxation_time_1e18_per_ohm_m_s": {"600 K": 0.0049, "900 K": 0.11}, "undoped_conductivity_over_relaxation_time_by_axis_1e18_per_ohm_m_s": {"a": {"600 K": 0.0067, "900 K": 0.15}, "c": {"600 K": 0.0014, "900 K": 0.028}}, "undoped_carriers_of_each_sign_per_cm3": {"600 K": 3e+16, "900 K": 7.7e+17}, "fermi_level_below_the_valence_band_top_eV": {"300 K": [-0.03, 0.05, 0.21, null], "600 K": [-0.12, 0.0, 0.19, null], "900 K": [-0.23, -0.07, 0.16, null]}, "conductivity_mass_in_electron_masses": {"300 K": [0.21, 0.23, 0.27, null], "600 K": [0.24, 0.25, 0.28, null], "900 K": [0.27, 0.28, 0.3, null]}, "seebeck_mass_in_electron_masses": {"300 K": [0.26, 0.32, 0.47, null], "600 K": [0.37, 0.39, 0.47, null], "900 K": [0.43, 0.43, 0.48, null]}, "highest_power_factor_over_relaxation_time_1e10_W_per_m_K2_s": {"300 K": 4.5, "600 K": 14, "900 K": 24}, "doping_at_that_power_factor_per_cm3": {"300 K": 6e+19, "600 K": 1e+20, "900 K": 1e+20}, "seebeck_coefficient_at_that_power_factor_microvolt_per_K": {"300 K": 84, "600 K": 119, "900 K": 141}, "with_a_coefficient_of_at_least_100_microvolt_per_K": {"highest_power_factor_over_relaxation_time_1e10_W_per_m_K2_s": {"300 K": 4.4}, "doping_at_that_power_factor_per_cm3": {"300 K": 4e+19}, "seebeck_coefficient_at_that_power_factor_microvolt_per_K": {"300 K": 101}}, "gap_of_these_bands_eV": 0.74}, "structure": {"cell": {"a": 4.548, "c": 8.881}, "sites": [["Ba", "2g", 0, 0, 0.2468], ["Ag", "1c", "1/3", "2/3", 0], ["Ag", "1f", "2/3", "1/3", 0.5], ["As", "1d", "1/3", "2/3", 0.5], ["P", "1e", "2/3", "1/3", 0]], "relaxed_in": "r²SCAN+rVV10", "starting_structure": "a calculated one from the Open Quantum Materials Database"}, "ground_state": {"method": "r²SCAN+rVV10", "program": "dft", "energy_above_hull_meV_per_atom": 4, "magnetic_order": "none"}, "notes_on_the_results": {"notes": ["The bands are r²SCAN's, corrected by a fit to HSE06's own levels at 49 k-points. Near the edges the fit misses a point that is left out of it by about 4 meV, on average.", "The bands have a gap of 0.74 eV, against a gap of 0.44 eV in r²SCAN with spin–orbit coupling. HSE06 was made self-consistent on a thin k-mesh, which can widen a narrow gap by about 0.05 eV.", "Within 0.3 eV of their top, the valence bands have maxima at Γ (one valley) and at Γ (one valley, 0.08 eV lower).", "The sums count the calculated bands' states within 1.2 eV of the band edges, with BoltzTraP2's limit on the Fermi function's argument (fd._FD_XMAX) set to 60. For the second set, our script finds the mean squared velocity at each energy in bins of 0.005 meV, on up to eight randomly shifted k-meshes.", "BoltzTraP2 interpolated the bands from 201 k-points that symmetry leaves distinct, and misses further points near the edges by about 3 meV. The crystal's lattice planes lie up to 8.9 Å apart, so each k-point near a band edge was put on a line of 20 across the zone, at right angles to those planes. As a check, the sums were repeated with lines of half as many, and with a Fourier series that is smoother from one line to the next, each time with other random shifts. That changes the given tables of Seebeck coefficients and conductivities by 3% or less, with a coefficient's size taken as at least 86 μV/K and at most 500.", "The undoped crystal's own electrons and holes change the coefficient by 10 μV/K or more up to 10¹⁸ per cm³ at 900 K, and the second set's often at heavier doping and lower temperature too. Those values hang on the gap, and on giving electrons and holes the same relaxation time.", "The undoped values hang on the gap, and the coefficient above all on the assumption that electrons and holes have the same relaxation time. At 600 K they hold only for a perfect crystal, since a real one's defects can outnumber so few carriers. At 300 K so few carriers cross the gap that they aren't given.", "A null Seebeck coefficient at one doping is where the Fermi level would lie over 0.5 eV beyond the gap, which wasn't calculated.", "The highest power factor is sought among the dopings of 10¹⁷ to 10²¹ per cm³ that give the coefficient the carriers' own sign, and leave the Fermi level within 0.5 eV of the gap. At 300 K its coefficient is under 100 μV/K in size, so the carriers' own conduction of heat would leave a poor thermoelectric.", "The remaining notes are on the crystal's structure and ground state.", "In r²SCAN+rVV10, a gap as narrow as this crystal's is often half the real one, or less."]}, "run_times": {"this_property": ["r²SCAN single point, 2 runs (6 atoms): 5 s (75 k-points) and 9 s (320 k-points) on 4 vCPUs (AMD EPYC).", "r²SCAN single point with band energies, 2 runs (6 atoms, 196 k-points): 13 s (bands at 8 k-points) and 26 s (bands at 76 k-points) on 4 vCPUs (AMD EPYC).", "r²SCAN+SOC single point with band energies, 3 runs (6 atoms, 196 k-points): from 10 s (bands at 30 k-points) to 16 s (bands at 69 k-points) on 16 vCPUs (AMD EPYC), summing to 39 s.", "r²SCAN+SOC single point with band energies, 2 runs (6 atoms, 196 k-points): 21 s (bands at 9 k-points) and 23 s (bands at 8 k-points) on 4 vCPUs (AMD EPYC).", "Gaussian-process model of a hybrid's correction to the bands, 3 runs: 1 to 2 s each on 4 vCPUs, summing to 5 s.", "HSE06+SOC single point with band energies, 2 runs (6 atoms, 32 k-points, light settings): 2.4 min (bands at 18 k-points) and 3.1 min (bands at 23 k-points) on 16 vCPUs (AMD EPYC).", "r²SCAN+SOC single point with band energies (6 atoms, 196 k-points, bands at 129 k-points): 32 s on 16 vCPUs (Intel Xeon).", "BoltzTraP2, band interpolation and Boltzmann transport, 3 runs (6 atoms, 14 bands): from 21 s (136 irreducible k-points) to 23 s (201 irreducible k-points) on 4 vCPUs (AMD EPYC), summing to 66 s.", "BoltzTraP2, band interpolation and search for valleys (6 atoms, 14 bands, 78 irreducible k-points): 5 s on 4 vCPUs (AMD EPYC).", "Together these used 2.0 vCPU-hours."]}}